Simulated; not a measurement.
{"material": "amorphous In₃₁Sn₂₇Zn₂₅W₁₇ oxide", "family": "amorphous oxide semiconductors", "design": {"base": "In", "second": "Zn", "second_percent": 25, "third": "Sn", "third_percent": 27, "fourth": "W", "fourth_percent": 17}, "nominal_atomic_percent": {"In": 11.21, "O": 63.83, "Sn": 9.76, "W": 6.15, "Zn": 9.04}, "method": "One cell of this glass, which learned potentials quenched from the melt and DFT then relaxed. One cell's values scatter about the glass's. Springs kept the hot anions from pairing. So fast a quench leaves more disorder than a real glass has, and the composition may really crystallise or unmix. VASP then calculated the cells in r²SCAN+rVV10 at one k-point, without spin. A cell counts as relaxed if no force is over 0.15 eV/Å. A learned potential proposes how the ions follow a strain or a field, and directions in which it slides are pinned. That can leave one cell's modulus a fifth too high. The moduli are Voigt's averages, an upper bound. Neighbours are counted within 1.32 times the cation's usual distance to its three nearest anions, and their means are over the cations. The mean bond length averages each kind of bond's median. The formation energy is from the elements' crystals and molecules, whose runs had their own cutoff and k-meshes, with no correction. The electrons' responses are plain r²SCAN's. ε∞ is from our DFT code, by perturbation theory on a 3×3×3 mesh, with the cells as VASP had relaxed them. The ions' part of κ is VASP's, with Born charges from a finite field at one k-point. The spectrum is VASP's, of independent electrons on a 3×3×3 mesh, with the empty bands raised by HSE06's shift. Tauc's line is fitted where α is 30,000 to 200,000 per cm, and no gap is given where it ends well below the cells' lowest transitions. The index is at 633 nm, from our DFT code's ε∞, with that spectrum's dispersion.", "check_against_measurements": {"summary": "Against measurements on dense films and bulk glasses of oxides and oxynitrides, this method's mean error, and its root-mean-square error in a change, were: density 1% low and 5% (45 cases); Young's modulus 18% low and 21% (29 cases); index 1% high and 3% (34 cases); dielectric constant κ 3% low and 37% (76 cases); Tauc gap 13% low and 23% (31 cases, and 1 with no value). Over amorphous materials of all sorts, they were 1% high and 2% for 50 bond lengths, and 1% high and 13% for 53 coordination numbers. No formation energy or thermal conductivity was compared. Those cases had ε∞ from VASP's finite field at one k-point, so the index and κ with our DFT code's ε∞ haven't been compared with measurements.", "properties": {"density": {"bar": "met", "least_change_taken_as_resolved": "12%"}, "Young's modulus": {"bar": "missed, with an error in a change of 21% (23% among films), against a bar of 11% and 64% for predicting no change", "least_change_taken_as_resolved": "26%"}, "refractive index": {"bar": "missed, with an error in a change of 4.1% among films, against a bar of 3.5% and 19% for predicting no change", "least_change_taken_as_resolved": "7%"}, "dielectric constant κ": {"bar": "missed, with an error in a change of 37% (45% among films), against a bar of 15% and 90% for predicting no change", "least_change_taken_as_resolved": "57%"}, "mean bond length": {"bar": "missed, with an error in a change of 2.7% among films, against a bar of 2% and 22% for predicting no change", "least_change_taken_as_resolved": "4%"}, "mean coordination number": {"bar": "missed, with an error in a change of 13% (15% among films), against a bar of 10% and 69% for predicting no change", "least_change_taken_as_resolved": "17%"}}}, "atoms_in_the_cell": {"In": 12, "O": 65, "Sn": 10, "W": 6, "Zn": 9}, "density_g_per_cm3": 6.564, "youngs_modulus_gpa": 91.764, "mean_coordination": 5.243, "mean_bond_length_angstrom": 2.046, "formation_energy_ev_per_atom": -1.844, "static_dielectric_constant": 14.867, "refractive_index": 2.09, "tauc_gap_ev": 3.143, "bulk_modulus_gpa": 94.042, "shear_modulus_gpa": 34.308, "electronic_dielectric_constant": 4.169, "hse06_gap_between_levels_at_gamma_ev": 3.013, "failures": [], "structure_from_the_learned_potential": {"cubic_cell_side_angstrom": 11.057, "positions_angstrom": {"In": [[0.12, 7.771, 10.216], [3.004, 6.234, 10.825], [5.59, 4.607, 5.328], [8.01, 6.742, 10.375], [8.042, 3.408, 0.97], [3.907, 10.146, 4.631], [7.806, 9.924, 0.744], [5.51, 6.137, 8.497], [2.552, 4.145, 7.951], [1.763, 1.266, 3.891], [10.687, 3.246, 6.209], [0.886, 0.034, 6.696]], "O": [[0.541, 1.57, 11.033], [5.72, 8.882, 4.101], [3.143, 7.906, 9.476], [3.349, 8.505, 3.291], [6.833, 8.169, 1.685], [3.872, 0.971, 6.123], [2.282, 10.04, 7.89], [0.802, 7.548, 4.701], [4.132, 0.832, 3.448], [5.274, 8.422, 8.425], [5.125, 6.245, 6.496], [1.083, 4.838, 6.65], [4.24, 3.523, 6.759], [6.796, 0.379, 4.85], [6.484, 9.934, 10.288], [1.683, 3.058, 2.987], [0.618, 4.263, 0.657], [5.28, 10.212, 1.796], [7.651, 5.401, 1.008], [9.742, 3.002, 2.167], [5.9, 6.797, 10.444], [6.609, 3.14, 10.44], [5.2, 6.337, 2.922], [10.972, 0.469, 3.059], [5.265, 0.149, 8.154], [0.244, 8.853, 2.494], [7.3, 1.994, 2.385], [1.887, 5.55, 2.961], [0.68, 3.327, 8.82], [9.364, 3.47, 10.169], [7.428, 8.916, 6.335], [10.848, 0.65, 8.386], [1.415, 7.221, 0.731], [6.402, 2.401, 7.685], [8.94, 2.955, 7.329], [1.163, 1.929, 5.918], [6.851, 2.938, 5.163], [4.434, 1.896, 0.816], [8.438, 10.524, 2.617], [3.69, 10.495, 10.646], [4.389, 9.144, 6.333], [9.425, 1.632, 5.063], [9.7, 6.7, 6.297], [1.806, 10.457, 4.86], [3.972, 4.91, 9.29], [9.003, 0.454, 10.829], [4.811, 3.625, 3.64], [7.473, 5.411, 8.605], [3.477, 2.19, 8.899], [10.055, 6.04, 2.597], [8.938, 8.178, 3.954], [10.328, 9.869, 6.069], [0.035, 8.003, 8.074], [4.034, 4.733, 0.866], [8.262, 8.415, 8.805], [2.582, 7.265, 6.959], [9.243, 8.251, 0.28], [9.974, 5.977, 9.969], [1.323, 5.685, 9.493], [2.329, 0.071, 1.915], [4.116, 7.83, 0.964], [0.359, 9.909, 10.673], [8.129, 0.115, 7.681], [10.254, 4.494, 4.601], [7.184, 5.977, 4.826]], "Sn": [[0.691, 6.761, 6.515], [5.82, 1.881, 3.765], [9.162, 1.291, 3.115], [9.07, 6.185, 4.403], [7.756, 3.484, 8.846], [1.685, 7.494, 2.791], [9.284, 8.536, 7.111], [7.825, 1.502, 6.279], [0.167, 4.362, 2.751], [6.79, 9.838, 8.288]], "W": [[3.376, 8.649, 7.779], [10.669, 0.428, 10.143], [11.056, 4.435, 10.075], [4.589, 1.733, 7.553], [3.962, 0.205, 1.131], [5.202, 8.033, 2.453]], "Zn": [[10.976, 9.403, 4.335], [0.588, 10.489, 1.566], [4.941, 8.73, 10.47], [5.774, 5.563, 1.031], [6.177, 7.589, 5.626], [9.557, 7.898, 2.116], [3.291, 4.165, 2.604], [4.602, 3.33, 10.537], [7.588, 9.659, 4.267]]}}, "structure_relaxed_by_dft": {"cubic_cell_side_angstrom": 11.024, "positions_angstrom": {"In": [[0.114, 7.834, 10.231], [3.013, 6.208, 10.78], [5.568, 4.593, 5.293], [7.998, 6.721, 10.359], [8.018, 3.328, 0.93], [3.895, 10.097, 4.628], [7.795, 9.936, 0.764], [5.507, 6.155, 8.458], [2.561, 4.161, 7.925], [1.759, 1.247, 3.874], [10.714, 3.269, 6.302], [0.867, 0.038, 6.664]], "O": [[0.626, 1.723, 10.855], [5.715, 8.825, 4.112], [3.104, 7.889, 9.441], [3.353, 8.442, 3.304], [6.848, 8.137, 1.69], [3.869, 0.976, 6.064], [2.275, 10.101, 7.901], [0.771, 7.495, 4.679], [4.095, 0.807, 3.414], [5.27, 8.414, 8.435], [5.079, 6.233, 6.462], [1.203, 4.871, 6.529], [4.248, 3.524, 6.727], [6.728, 0.357, 4.86], [6.483, 9.954, 10.282], [1.659, 3.009, 2.917], [0.546, 4.289, 0.633], [5.257, 10.143, 1.817], [7.652, 5.336, 0.971], [9.7, 2.974, 2.167], [5.894, 6.776, 10.424], [6.57, 3.083, 10.385], [5.234, 6.282, 2.905], [10.941, 0.454, 3.045], [5.212, 0.161, 8.164], [0.218, 8.789, 2.482], [7.261, 1.928, 2.353], [1.873, 5.511, 2.923], [0.5, 3.368, 8.572], [9.312, 3.444, 10.114], [7.409, 8.889, 6.354], [10.739, 0.637, 8.337], [1.415, 7.203, 0.706], [6.365, 2.385, 7.637], [8.884, 2.968, 7.275], [1.168, 1.924, 5.882], [6.843, 2.931, 5.104], [4.426, 1.871, 0.814], [8.423, 10.457, 2.646], [3.701, 10.425, 10.607], [4.431, 9.195, 6.363], [9.407, 1.558, 5.064], [9.698, 6.65, 6.343], [1.792, 10.395, 4.845], [4.011, 4.906, 9.243], [9.007, 0.585, 10.92], [4.777, 3.596, 3.617], [7.462, 5.408, 8.572], [3.403, 2.218, 8.85], [10.01, 6.004, 2.612], [8.916, 8.124, 3.999], [10.3, 9.808, 6.074], [0.055, 7.994, 8.103], [4.012, 4.697, 0.85], [8.232, 8.399, 8.822], [2.587, 7.377, 6.884], [9.229, 8.245, 0.293], [9.981, 5.978, 9.896], [1.407, 5.555, 9.425], [2.295, 0.055, 1.88], [4.108, 7.785, 0.974], [0.354, 9.983, 10.654], [8.093, 0.144, 7.686], [10.236, 4.426, 4.618], [7.189, 5.932, 4.864]], "Sn": [[0.725, 6.771, 6.52], [5.788, 1.855, 3.739], [9.131, 1.271, 3.119], [9.079, 6.127, 4.445], [7.702, 3.47, 8.793], [1.671, 7.453, 2.786], [9.261, 8.493, 7.134], [7.793, 1.502, 6.248], [0.151, 4.325, 2.737], [6.76, 9.833, 8.276]], "W": [[3.379, 8.708, 7.789], [10.637, 0.544, 10.111], [10.997, 4.427, 9.988], [4.545, 1.737, 7.517], [3.943, 0.181, 1.132], [5.206, 7.994, 2.462]], "Zn": [[10.916, 9.354, 4.32], [0.545, 10.421, 1.568], [4.97, 8.691, 10.472], [5.767, 5.511, 1.029], [6.181, 7.553, 5.629], [9.464, 7.853, 2.143], [3.262, 4.109, 2.57], [4.572, 3.304, 10.487], [7.578, 9.619, 4.302]]}}, "run_times": ["r²SCAN response to a field in our DFT code, 4 runs (97 to 102 atoms): 29 to 33 s each on one H100."]}